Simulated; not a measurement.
{"formula": "Ta2SeS2", "space_group": "P2_1/m", "property": "orbital make-up of the electronic states", "method": {"name": "r²SCAN, with Löwdin's projections of the states", "program": "our DFT code", "known_error": "In our tests on 61 crystals, our DFT code and VASP agreed within 0.05 eV on a centre and 1 point on a share nine times in ten, but another choice of orbitals often changes a share by 10 to 60% of itself, and typically moves a centre by 0.1 eV, or by 0.3 for an early metal's d and 0.7 for a metal's p."}, "notes": ["Our DFT code projects the states on free atoms' orbitals, made orthogonal by Löwdin's method, and our own script averages over energy, so counts and shares are approximate.", "A shell's centre is the mean energy of the middle 80% of its filled states, over all its element's atoms, and its marks are the means around their 10% and 90% points. Its count includes its share of the bonds, so a formally empty shell has one too.", "Energies are from the Fermi level, and states are counted down to −17 eV. A shell may have gaps between its marks, so its centre is a mean and needn't be a level. Weight in a distant band can pull a mark far out, and the centre too.", "Densities of states are of both spins, and are converged to about 5%, except beside narrow peaks and in dips. Those at the Fermi level are averaged over about 0.1 eV, so beside a steep edge they take in its tail.", "The rest of the states lies in shells that aren't named, such as most elements' outer s, or in no orbital, as between the atoms. Most metals' empty p shells aren't projected on, so their neighbours' counts and shares take in part of that weight.", "These states are calculated without spin–orbit coupling, which would split Se 4p and Ta 5d."], "values": {"filled_shells": {"Ta 5d": {"electrons_per_atom": 4.0, "centre_eV": -3.39, "lower_mark_eV": null, "upper_mark_eV": -0.5}, "Se 4p": {"electrons_per_atom": 4.5, "centre_eV": -4.45, "lower_mark_eV": -6.7, "upper_mark_eV": -2.4}, "S 3p": {"electrons_per_atom": 4.4, "centre_eV": -4.57, "lower_mark_eV": -6.6, "upper_mark_eV": -2.5}}, "states_at_the_fermi_level_per_eV_per_atom": 0.41, "mean_states_per_eV_per_atom_in_ranges_from_the_fermi_level": {"−1.5 to 0 eV": 0.44, "−0.3 to 0 eV": 0.35, "0 to 0.3 eV": 0.51, "0 to 1.5 eV": 0.34}, "shares_at_the_fermi_level_percent": {"Ta 5d": 78, "S 3p": 12, "Se 4p": 7, "the rest": 4}, "states_at_the_fermi_level_per_eV_per_atom_of_its_element": {"Ta 5d": 0.79, "Se 4p": 0.13, "S 3p": 0.12}}, "structure": {"cell": {"a": 6.346, "b": 3.401, "c": 9.041, "beta": 104.09}, "sites": [["Ta", "2e", 0.1203, 0.25, 0.1312], ["Ta", "2e", 0.3261, 0.25, 0.5096], ["Se", "2e", 0.9731, 0.25, 0.659], ["S", "2e", 0.5136, 0.25, 0.3019], ["S", "2e", 0.7381, 0.25, 0.0101]], "relaxed_in": "r²SCAN", "starting_structure": "a calculated one from the Alexandria database"}, "ground_state": {"method": "r²SCAN", "program": "our DFT code", "energy_above_hull_meV_per_atom": 28, "magnetic_order": "none"}, "notes_on_the_results": {"notes": ["Part of Ta 5d lies far down, among the s bands, which pull its lower mark down to −9.4 eV, so that isn't given as a value.", "Within 1.5 eV of the Fermi level the density of states, per eV and atom and averaged over about 0.1 eV, is highest (0.61) at −0.80 eV. It stays above half of that from −1.78 to +0.42 eV, which reaches beyond those 1.5 eV. Within 1.5 eV of the Fermi level it is lowest (0.14) at +0.70 eV."]}, "run_times": {"this_property": ["Our DFT code, r²SCAN single point with density of states (10 atoms, 240 k-points, 1,672-point k-mesh for the density of states): 32 s on 16 vCPUs (AMD EPYC)."]}}